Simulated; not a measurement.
{"title": "On amorphous Al₂O₃ with 7.2 F per nm², one Al atom takes 2 PMe₃", "sort": "ligand addition", "process": "A model of a step in thermal atomic layer etching. Materials and reagents are varied systematically, so this pair needn't be a known or workable etch.", "surface": "amorphous Al₂O₃ with 7.2 F per nm². The reacting atom is one of the top Al atoms, chosen for its bonds to F. It starts with 2 O and 2 F as neighbours, of which 1 F is terminal.", "notation": "Each energy is that of its equation's right side less the left, so it's negative where energy is released. What isn't in square brackets is a gas. PMe₃ is trimethylphosphine.", "series": [{"series": "On fluorides and fluorinated surfaces, a metal atom takes 2 PMe₃", "what_changes": "the surface", "here": "amorphous Al₂O₃ with 7.2 F per nm²"}, {"series": "On surfaces of Al₂O₃ that end in a halide, a metal atom takes 2 PMe₃", "what_changes": "the face or the site", "here": "amorphous Al₂O₃ with 7.2 F per nm²"}, {"series": "On amorphous Al₂O₃ with 7.2 F per nm², one Al atom takes 2 of a neutral base", "what_changes": "the ligand", "here": "PMe₃"}, {"series": "On amorphous Al₂O₃ with 7.2 F per nm², one Al atom takes one PMe₃ after another", "what_changes": "their number", "here": 2}], "method": {"slab": "The slab was cut from a glass that the learned potential PET-MAD-S 1.6 quenched from the melt, and that r²SCAN+rVV10 relaxed to zero stress. Its lower part is held, and carries three split water molecules. That potential placed the water, and annealed the slab, and r²SCAN+rVV10 then chose among several forms. The top's F atoms took the places of the hydroxyls from four split water molecules. A search with that potential then led to a lower form of its top, which DFT confirmed and relaxed. For this record DFT relaxed all but the 52 held atoms of the slab's 103 (Al₃₆H₆O₅₃F₈), in a periodic cell of 10.36 by 10.70 Å at 90° (1.11 nm²) that is 30 Å high.", "dft": "Plane-wave PAW DFT in our DFT code, with a cutoff of 570 eV (around which the plane waves fade out), the Γ point alone, Gaussian smearing of 0.02 eV and a dipole correction. Each gas is one molecule in a box, at the same cutoff. Structures were converged on r²SCAN+rVV10's own forces, to 0.03 eV/Å unless a doubt says otherwise, by our optimiser, in which a learned potential only chooses the next point. Each energy is then a single point with a search for lower electronic states, magnetic ones included. The values in HSE06-D3(BJ), rev-vdW-DF2, RPBE and ωB97M-V are such single points on r²SCAN+rVV10's structures, and not those methods' own minima or saddles. RPBE has no dispersion term, so can put a state that dispersion binds, as it does a large adsorbed molecule, far too high.", "search": "Each changed surface was searched with the potential PET-MAD-S 1.6, learned from r²SCAN without spin, with D3(BJ) added, in 192 to 576 relaxations from random starts, short hot dynamics, ligands placed anew and hops of anions. Only forms in which every ligand is whole and bonded to the reacting atom, and no other metal atom has moved by over 1.6 Å, were counted. Those counts include a deeper search, from new starts and with more moves of anions, for the surface with 2 PMe₃ on its Al atom and the surface without its Al atom and 3 F. Molecules' shapes and spins were searched with the learned potential OrbMol-v2. DFT relaxed the lowest one or few of each, and its own lowest is given. A lower form may exist."}, "known_errors": ["This sort of step hasn't been checked against measurements on surfaces.", "A search with twice the effort and another seed led DFT to a form of one of the changed surfaces over 0.1 eV lower in 11 of 46 repeated cases (by up to 1.33 eV). Those repeats were made without any deeper search. On halides, slabs with 1.5 to 2.1 times the atoms changed 12 cases' energies by 0.076 eV on average (2.1% of their mean size), and by at most 0.22. VASP, on the same structures and where it found the same total moments, changed 26 cases' energies by 0.035 eV on average (1.3% of their mean size), and by at most 0.18. A finer k-mesh changed 24 cases' energies by 0.007 eV on average (0.2% of their mean size), and by at most 0.08.", "With two or more ligands on the atom, one search alone can miss a far lower form. ", "Molecules and crystals passed our check of the changes between like cases, against measured or tabulated enthalpies, which include the vibrations that these energies lack. r²SCAN+rVV10's mean errors, with their shares of the enthalpies' mean size, were 0.17 eV (5%) for 19 sublimations of halides, 0.10 eV (9%) for 13 gaseous dimers and adducts, 0.31 eV (33%) for 9 gas reactions that each exchange two to four F for Cl (half of it from InF₃ alone) and 0.33 eV (35%) for 4 reactions that form gaseous acetylacetonates. In the first two groups its values mostly lie above the enthalpies. On r²SCAN+rVV10's structures the four shares were 4, 8, 50 and 52% in HSE06-D3(BJ); 11, 10, 39 and 46% in rev-vdW-DF2; 43, 42, 41 and 53% in RPBE; 4, 5, 35 and 24% in ωB97M-V.", "Energies are electronic ones, extrapolated to no smearing, with no zero-point, thermal or entropy terms and no spin–orbit coupling. They hold for this slab and coverage, and the slab's size wasn't varied for this case.", "These are differences between minima. No barrier was calculated, nor any decomposition of the ligands, and each gas is the one written molecule, though some would condense or form larger ones."], "doubts": ["This is one patch of 1.1 nm² of one glass, whose sites differ from each other and from other patches'.", "Some of these results are doubtful; see the notes after them."], "values": [{"quantity": "energy to take up the last ligand", "definition": "[the surface with 1 PMe₃ on its Al atom] + PMe₃ → [the surface with 2 PMe₃ on its Al atom]", "eV": {"r²SCAN+rVV10": -0.23, "HSE06-D3(BJ)": -0.24, "rev-vdW-DF2": -0.19, "RPBE": 0.74, "ωB97M-V": -0.26}, "agreement": "The 4 methods with dispersion agree on the sign, and span 0.07 eV, or 30% of r²SCAN+rVV10's value. RPBE, without dispersion, has the opposite sign to r²SCAN+rVV10."}, {"quantity": "energy for the atom to leave with its ligands", "definition": "[the surface with 2 PMe₃ on its Al atom] → [the surface without its Al atom and 3 F] + AlF₃(PMe₃)₂", "eV": {"r²SCAN+rVV10": 2.89, "HSE06-D3(BJ)": 2.95, "rev-vdW-DF2": 2.4, "RPBE": 0.17, "ωB97M-V": 2.89}, "agreement": "The 4 methods with dispersion agree on the sign, and span 0.55 eV, or 19% of r²SCAN+rVV10's value. RPBE, without dispersion, has the same sign as r²SCAN+rVV10."}, {"quantity": "energy for the atom to leave as its plain halide", "definition": "[the starting surface] → [the surface without its Al atom and 3 F] + AlF₃", "eV": {"r²SCAN+rVV10": 3.32, "HSE06-D3(BJ)": 3.21, "rev-vdW-DF2": 2.76, "RPBE": 1.75, "ωB97M-V": 3.16}, "agreement": "The 4 methods with dispersion agree on the sign, and span 0.56 eV, or 17% of r²SCAN+rVV10's value. RPBE, without dispersion, has the same sign as r²SCAN+rVV10."}, {"quantity": "energy of the whole removal from this site", "definition": "[the starting surface] + 2 PMe₃ → [the surface without its Al atom and 3 F] + AlF₃(PMe₃)₂", "eV": {"r²SCAN+rVV10": 0.99, "HSE06-D3(BJ)": 0.91, "rev-vdW-DF2": 0.7, "RPBE": 0.15, "ωB97M-V": 1.04}, "agreement": "The 4 methods with dispersion agree on the sign, and span 0.34 eV, or 34% of r²SCAN+rVV10's value. RPBE, without dispersion, has the same sign as r²SCAN+rVV10."}], "notes": ["With 1 PMe₃, 1 of the surface's own F has gone to a new site, and that state's energy includes this, on which the methods can differ much.", "In the search for the surface with 2 PMe₃ on its Al atom, the learned potential met a form 0.61 eV below its own lowest, in which a ligand was no longer bonded to the reacting atom, and which DFT didn't calculate. That form was passed over, so the state may be metastable.", "With 2 PMe₃, 1 of the surface's own F has gone to a new site, and that state's energy includes this, on which the methods can differ much."], "states": {"about": "All of these are r²SCAN+rVV10's, unless a key names another method. An atom's number is its place in the cell, and a bonded neighbour is any atom within about 1.3 times the sum of the covalent radii. A slab's gap and edges are those of the whole thin slab at its k-points, surface states and underside included, so they aren't the material's own. Where a molecule has no bound empty level, its LUMO is a state of its box. The dipole is the whole cell's, and is positive where its positive end is on top. Numbers differ from state to state. Positions are those of the reacting atom, its ligands and their bonded neighbours, or of the atoms around a vacancy, with the vacuum along +z.", "each": [{"state": "the starting surface", "formula": "Al₃₆H₆O₅₃F₈", "bonded_neighbours_Å": {"Al84": "F101 1.64, F100 1.75, O86 1.78, O87 1.80"}, "bonds_that_tie_it_to_the_surface_Å": {"Al84": [1.75, 1.78, 1.8]}, "bader_charges_e": {"Al84": 2.6}, "gap_eV": {"r²SCAN+rVV10": 4.63, "HSE06-D3(BJ)": 5.66}, "band_edges_from_the_vacuum_eV": {"r²SCAN+rVV10": {"highest_filled": -8.27, "lowest_empty": -3.63}, "HSE06-D3(BJ)": {"highest_filled": -9.13, "lowest_empty": -3.47}}, "dipole_e_Å": -1.2, "positions_Å": "Al84 7.92 0.13 15.73; O86 7.71 1.89 15.75; O87 6.61 -0.63 14.77; F100 9.49 0.29 14.96; F101 8.12 -0.68 17.14"}, {"state": "the surface with 1 PMe₃ on its Al atom", "formula": "Al₃₆PC₃H₁₅O₅₃F₈", "other_starts_relaxed_by_dft_lie_higher_by_eV": [0.51], "bonded_neighbours_Å": {"Al84": "F100 1.79, O86 1.84, O87 1.86, O70 1.96, P104 2.43"}, "bonds_that_tie_it_to_the_surface_Å": {"Al84": [1.79, 1.84, 1.86, 1.96]}, "ligands'_bonds_to_metal_atoms_Å": ["PMe₃: P104–Al84 2.43"], "rise_from_its_starting_place_Å": -0.38, "bader_charges_e": {"Al84": 2.54, "P104": 1.53, "sum over the ligands": 0.12}, "gap_eV": {"r²SCAN+rVV10": 4.59, "HSE06-D3(BJ)": 5.62}, "dipole_e_Å": -0.52}, {"state": "the surface with 2 PMe₃ on its Al atom", "formula": "Al₃₆P₂C₆H₂₄O₅₃F₈", "other_starts_relaxed_by_dft_lie_higher_by_eV": [0.11, 0.17, 0.28], "bonded_neighbours_Å": {"Al84": "F100 1.77, O86 1.79, O87 1.81, P104 2.53, P117 2.63"}, "bonds_that_tie_it_to_the_surface_Å": {"Al84": [1.79, 1.81]}, "ligands'_bonds_to_metal_atoms_Å": ["PMe₃: P104–Al84 2.53", "PMe₃: P117–Al84 2.63"], "rise_from_its_starting_place_Å": 0.29, "bader_charges_e": {"Al84": 2.5, "P104": 1.53, "P117": 1.54, "sum over the ligands": 0.2}, "gap_eV": {"r²SCAN+rVV10": 4.61, "HSE06-D3(BJ)": 5.39}, "band_edges_from_the_vacuum_eV": {"r²SCAN+rVV10": {"highest_filled": -5.95, "lowest_empty": -1.34}, "HSE06-D3(BJ)": {"highest_filled": -6.51, "lowest_empty": -1.12}}, "dipole_e_Å": 0.26, "positions_Å": "Al84 7.51 0.17 16.02; O86 7.46 1.95 15.82; O87 6.52 -0.76 14.82; F100 9.12 0.27 15.28; P104 8.81 -0.82 17.95; C105 8.86 0.14 19.50; C106 8.41 -2.50 18.52; C107 10.56 -0.91 17.50; H108 9.21 1.15 19.29; H109 7.89 0.17 19.99; H110 9.57 -0.35 20.17; H111 8.83 -3.22 17.83; H112 7.34 -2.69 18.56; H113 8.84 -2.65 19.51; H114 11.13 -1.41 18.28; H115 10.67 -1.46 16.56; H116 10.93 0.11 17.35; P117 5.55 0.59 17.72; C118 5.21 -0.73 18.94; C119 3.84 1.09 17.32; C120 6.08 2.06 18.68; H121 4.78 -1.57 18.40; H122 4.49 -0.38 19.69; H123 6.11 -1.06 19.45; H124 3.33 0.28 16.80; H125 3.32 1.32 18.26; H126 3.85 1.99 16.71; H127 7.14 2.02 18.94; H128 5.93 2.94 18.06; H129 5.48 2.16 19.59"}, {"state": "PMe₃", "formula": "PC₃H₉", "bader_charges_e": {"P1": 1.6}}, {"state": "the surface without its Al atom and 3 F", "formula": "Al₃₅H₆O₅₃F₅", "other_starts_relaxed_by_dft_lie_higher_by_eV": [0.28, 0.71], "bonded_neighbours_Å": {"O84": "Al82 1.69, Al75 1.70", "Al82": "O74 1.68, O84 1.69, O53 1.78, O85 1.92", "Al72": "O74 1.68, O78 1.76, O70 1.80, O59 1.88", "O85": "Al60 1.76, Al51 1.79, Al82 1.92", "Al63": "O77 1.72, O52 1.79, O66 1.80, O48 1.81", "Al60": "O67 1.76, O85 1.76, O47 1.77, O48 1.79", "Al62": "O80 1.75, O67 1.79, O53 1.79, O69 1.83", "Al51": "O85 1.79, O38 1.80, O64 1.82, O59 1.85"}, "gap_eV": {"r²SCAN+rVV10": 4.07, "HSE06-D3(BJ)": 5.1}, "dipole_e_Å": -1.22, "positions_Å": "Al51 5.98 -0.50 11.75; Al60 8.16 1.92 12.06; Al62 6.11 3.45 13.72; Al63 11.06 1.40 13.57; Al72 7.09 -2.19 13.90; Al82 6.81 0.66 14.44; O84 8.17 1.27 15.23; O85 7.17 0.56 12.56"}, {"state": "AlF₃(PMe₃)₂", "formula": "AlP₂C₆H₁₈F₃", "bonded_neighbours_Å": {"Al1": "F4 1.70, F2 1.70, F3 1.70, P18 2.50, P5 2.50"}, "bader_charges_e": {"Al1": 2.56, "F2": -0.9, "F3": -0.9, "F4": -0.9, "P5": 1.63, "P18": 1.63}, "homo_lumo_gap_eV": {"r²SCAN+rVV10": 5.67, "HSE06-D3(BJ)": 6.0}, "positions_Å": "Al1 9.02 11.01 8.83; F2 8.91 10.65 7.18; F3 7.63 11.41 9.71; F4 10.53 10.97 9.60; P5 9.35 13.42 8.27; C6 9.51 14.52 9.71; C7 10.83 13.79 7.28; C8 7.99 14.16 7.31; H9 10.37 14.20 10.31; H10 8.62 14.43 10.33; H11 9.64 15.57 9.42; H12 10.92 14.85 7.06; H13 11.71 13.45 7.82; H14 10.78 13.23 6.34; H15 7.88 13.60 6.38; H16 8.17 15.21 7.09; H17 7.07 14.06 7.88; P18 8.68 8.60 9.38; C19 8.72 8.22 11.16; C20 7.09 7.91 8.82; C21 9.92 7.48 8.67; H22 7.94 8.79 11.66; H23 8.57 7.16 11.36; H24 9.68 8.53 11.57; H25 7.02 8.02 7.74; H26 6.28 8.49 9.27; H27 6.99 6.86 9.09; H28 9.73 6.43 8.94; H29 9.91 7.58 7.59; H30 10.91 7.77 9.03"}, {"state": "AlF₃", "formula": "AlF₃", "bonded_neighbours_Å": {"Al1": "F4 1.63, F3 1.63, F2 1.63"}, "bader_charges_e": {"Al1": 2.6, "F4": -0.87}}]}, "notes_on_the_results": {"doubts": ["In the surface with 2 PMe₃ on its Al atom the ligands come within 2.8 Å of their periodic images, so its energy is that of a crowded layer."]}, "run_times": ["r²SCAN+rVV10 relaxation in our DFT code, with the learned potential PET-MAD choosing the steps, 13 runs (99 to 129 atoms): 34 to 185 s each on 16 vCPUs (AMD EPYC, Intel Xeon, Intel Xeon 6975P-C).", "r²SCAN+rVV10 single point in our DFT code, with a search for lower electronic states, 13 runs (99 to 129 atoms): 38 to 187 s each on 16 vCPUs (AMD EPYC, Intel Xeon).", "search for low forms with the learned potential PET-MAD and D3(BJ), 7 runs (99 to 129 atoms): 1,644 to 4,179 s each on 16 vCPUs (AMD EPYC, Intel Xeon).", "search for low forms with the learned potential PET-MAD and D3(BJ) (103 atoms): 2,153 s on 32 vCPUs (Intel Xeon).", "rev-vdW-DF2 single point in our DFT code, with a search for lower electronic states, 5 runs (99 to 129 atoms): 43 to 84 s each on 16 vCPUs (AMD EPYC, Intel Xeon).", "RPBE single point in our DFT code, with a search for lower electronic states, 5 runs (99 to 129 atoms): 21 to 51 s each on 16 vCPUs (AMD EPYC).", "HSE06-D3(BJ) single point in our DFT code, with a search for lower electronic states, 2 runs (99 to 103 atoms): 13 to 14 s each on one H200.", "ωB97M-V single point in our DFT code, with a search for lower electronic states, 2 runs (99 to 103 atoms): 22 to 26 s each on one H200.", "HSE06-D3(BJ) single point in our DFT code, with a search for lower electronic states, 3 runs (99 to 129 atoms): 218 to 360 s each on 16 vCPUs (Intel Xeon).", "ωB97M-V single point in our DFT code, with a search for lower electronic states, 3 runs (99 to 129 atoms): 476 to 531 s each on 16 vCPUs (AMD EPYC, Intel Xeon).", "search for a molecule's low forms with the learned potential OrbMol-v2, 3 runs (4 to 30 atoms): 17 to 91 s each on 8 vCPUs (AMD EPYC).", "r²SCAN+rVV10 relaxation of a molecule in our DFT code, with the learned potential OrbMol-v2 choosing the steps, 3 runs (4 to 30 atoms): 13 to 74 s each on 16 vCPUs (AMD EPYC).", "r²SCAN+rVV10 single point of a molecule in our DFT code, with a search for lower electronic states, 2 runs (4 to 13 atoms): 29 to 38 s each on 8 vCPUs (AMD EPYC).", "rev-vdW-DF2 single point of a molecule in our DFT code, with a search for lower electronic states, 2 runs (4 to 13 atoms): 18 to 22 s each on 8 vCPUs (AMD EPYC).", "RPBE single point of a molecule in our DFT code, with a search for lower electronic states, 2 runs (4 to 13 atoms): 10 to 13 s each on 8 vCPUs (AMD EPYC).", "HSE06-D3(BJ) single point of a molecule in our DFT code, with a search for lower electronic states, 2 runs (4 to 13 atoms): 20 to 32 s each on 8 vCPUs (AMD EPYC).", "ωB97M-V single point of a molecule in our DFT code, with a search for lower electronic states, 2 runs (4 to 13 atoms): 63 to 83 s each on 8 vCPUs (AMD EPYC).", "r²SCAN+rVV10 single point of a molecule in our DFT code, with a search for lower electronic states (30 atoms): 71 s on 16 vCPUs (AMD EPYC).", "rev-vdW-DF2 single point of a molecule in our DFT code, with a search for lower electronic states (30 atoms): 56 s on 16 vCPUs (AMD EPYC).", "RPBE single point of a molecule in our DFT code, with a search for lower electronic states (30 atoms): 19 s on 16 vCPUs (AMD EPYC).", "HSE06-D3(BJ) single point of a molecule in our DFT code, with a search for lower electronic states (30 atoms): 12 s on one H200.", "ωB97M-V single point of a molecule in our DFT code, with a search for lower electronic states (30 atoms): 34 s on one H200."]}